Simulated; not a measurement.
{"formula": "CdGa2Te4", "space_group": "I-4", "property": "Raman spectrum", "method": {"name": "harmonic modes at Γ, from force constants by displacements in r²SCAN+rVV10, and Born charges and Raman tensors by perturbation theory in r²SCAN, with Placzek's formula for a powder's areas at 532 nm and 300 K, off resonance", "program": "The DFT code, with our own scripts for the modes, their symmetries and their areas", "known_error": "In our tests on 40 insulators, half of 110 measured Raman lines were met within 1.4%, and nine in ten within 7%; the line of largest area was the one that is measured strongest in 8 of 10 crystals (whose spectra we took from memory), and no efficiency was set against a measured one."}, "notes": ["Strongest means of largest area. Widths aren't calculated, and a narrow line may stand taller.", "Only a few kinds of bond are examined in naming a mode's motion, so it may also stretch others.", "Stability away from Γ wasn't calculated.", "The values leave out spin–orbit coupling.", "The remaining notes are on the crystal's structure and ground state.", "The gap in r²SCAN+rVV10 is typically 20 to 30% too narrow, by our tests.", "With spin–orbit coupling a gap in r²SCAN+rVV10 is usually too narrow, so it needn't be nearer the real one than the gap without."], "caution": "Some of these results are doubtful; see the notes after them.", "values": {"lines_allowed_by_symmetry": 13, "strongest_line_cm-1": 103, "strongest_line_percent_of_area": 52, "strongest_line_efficiency_1e-9_per_cm_per_sr": 10000, "total_efficiency_1e-9_per_cm_per_sr": 19000, "lines": [{"frequency_cm-1": 52, "symmetry": "E", "area_percent_of_strongest": 35, "kinetic_energy_and_motion": "Te 60%, Cd 30%"}, {"frequency_cm-1": 64, "symmetry": "B", "area_percent_of_strongest": 3, "kinetic_energy_and_motion": "Cd 44%, Te 39%, Ga 18%"}, {"frequency_cm-1": 75, "symmetry": "E", "area_percent_of_strongest": 24, "kinetic_energy_and_motion": "Te 64%, Ga 30%"}, {"frequency_cm-1": 92, "symmetry": "B", "area_percent_of_strongest": 5, "kinetic_energy_and_motion": "Te 75%, Ga 24%"}, {"frequency_cm-1": 103, "symmetry": "A", "area_percent_of_strongest": 100, "kinetic_energy_and_motion": "Te 100%"}, {"frequency_cm-1": 131, "symmetry": "A", "area_percent_of_strongest": 8, "kinetic_energy_and_motion": "Te 100%"}, {"frequency_cm-1": 141, "symmetry": "E", "area_percent_of_strongest": 5, "kinetic_energy_and_motion": "Cd 50%, Te 48%"}, {"frequency_cm-1": 141, "symmetry": "A", "area_percent_of_strongest": 2, "kinetic_energy_and_motion": "Te 100%"}, {"frequency_cm-1": 156, "symmetry": "B", "area_percent_of_strongest": 2, "kinetic_energy_and_motion": "Te 57%, Cd 39%"}, {"frequency_cm-1": 176, "symmetry": "B", "area_percent_of_strongest": 2, "kinetic_energy_and_motion": "Ga 63%, Te 35%; stretches Ga–Te"}, {"frequency_cm-1": 194, "symmetry": "E", "area_percent_of_strongest": 4, "kinetic_energy_and_motion": "Ga 64%, Te 36%; stretches Ga–Te"}, {"frequency_cm-1": 208, "symmetry": "E", "area_percent_of_strongest": 2, "kinetic_energy_and_motion": "Ga 76%, Te 24%; stretches Ga–Te"}, {"frequency_cm-1": 217, "symmetry": "B", "area_percent_of_strongest": "<1", "kinetic_energy_and_motion": "Ga 73%, Te 27%; stretches Ga–Te"}], "optical_modes_by_where_symmetry_allows_them": {"Raman": "3A", "Raman and infrared": "5B + 5E"}, "mean_electronic_permittivity": 8.7}, "structure": {"cell": {"a": 6.166, "c": 11.767}, "sites": [["Cd", "2a", 0, 0, 0], ["Ga", "2b", 0, 0, 0.5], ["Ga", "2c", 0, 0.5, 0.25], ["Te", "8g", 0.2238, 0.2481, 0.6386]], "relaxed_in": "r²SCAN+rVV10", "starting_structure": "a measured one from the Crystallography Open Database"}, "ground_state": {"method": "r²SCAN+rVV10", "program": "dft", "energy_above_hull_meV_per_atom": 0, "magnetic_order": "none"}, "notes_on_the_results": {"notes": ["In the vibration at 103 cm⁻¹, with the largest move of an atom taken as 0.1 Å, the first-order changes of length include +0.03 to +0.05 Å for Ga–Te (2.63 to 2.64 Å long) and +0.04 Å for Cd–Te (2.82 Å long).", "For the three strongest lines, the sites with at least 15% of the kinetic energy are: Te (100%) in the A line at 103 cm⁻¹; Te (60%) and Cd (30%) in the E line at 52 cm⁻¹; Te (64%) and Ga1 (21%) in the E line at 75 cm⁻¹. An element's sites are numbered in the structure's order.", "With a least direct gap of only 1.65 eV in r²SCAN+rVV10, the Raman strengths are rough, and in our test a gap of 1.2 eV gave ZnO the wrong strongest line. They grow fast as a gap narrows, so any error in the gap shows in them, and a laser of 2.33 eV that is near the real gap, or above it, gives other strengths, by resonance.", "Polar modes are given at their transverse frequencies, with only the Raman area that is scattered within about 15 cm⁻¹ of those. Their longitudinal and oblique waves scatter at other frequencies, up to 225 cm⁻¹, and are left out of the lines, the total and the shares."]}, "run_times": {"this_property": ["r²SCAN+rVV10 finite-difference Γ-point phonons with their ground state (7 atoms, 75 k-points): 3.2 min on 4 vCPUs (Intel Xeon Platinum 8488C).", "r²SCAN DFPT permittivity and Born charges with their ground state (7 atoms, 75 k-points, 7×7×7 k-mesh for the density and further k-points of its own for the field's response): 98 s on 4 vCPUs (AMD EPYC 9R45).", "r²SCAN DFPT Raman tensors and χ⁽²⁾ with their ground state (7 atoms, 4×4×4 k-mesh, 9×9×9 k-mesh for the density and further k-points of its own for the field's response): 12 min on 16 vCPUs (AMD EPYC).", "Together these used 3.5 vCPU-hours."]}}